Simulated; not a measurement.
{"formula": "MnAg3Au12", "space_group": "P4/mmm", "property": "electric field gradients and quadrupole couplings", "method": {"name": "r²SCAN", "program": "dft", "known_error": "These runs use the DFT code's usual PAW data, as the ground state did."}, "notes": ["The gradients are for atoms at rest. Vzz is the tensor's principal value of largest size. A coupling is the size of eQVzz/h, for the isotope's tabulated quadrupole moment Q (Stone, IAEA, INDC(NDS)-0833, 2021). A site's number counts its element's sites in the structure's order.", "Spin–orbit coupling is left out, which can move the gradients at and beside Au. In our tests it moved some heavy elements' by next to nothing, and Bi's in Bi₂Se₃ by over half.", "The remaining notes are on the crystal's structure and ground state.", "r²SCAN can give a metal moments that are too large, or that the real one lacks, and can choose the wrong order."], "caution": "Some of these results are doubtful; see the notes after them.", "values": {"sites": {"Mn": {"Vzz_1e21_V_per_m2": null}, "Ag1": {"Vzz_1e21_V_per_m2": null}, "Ag2": {"Vzz_1e21_V_per_m2": 0.34, "asymmetry": 0.36}, "Au1": {"Vzz_1e21_V_per_m2": -6.59, "asymmetry": 0.15, "Vzz_axis": "along c", "isotope": "197Au", "quadrupole_coupling_size_MHz": 87.2, "highest_NQR_line_MHz": 43.8}, "Au2": {"Vzz_1e21_V_per_m2": -4.0, "asymmetry": 0.1, "Vzz_axis": "along c", "isotope": "197Au", "quadrupole_coupling_size_MHz": 52.9, "highest_NQR_line_MHz": 26.5}, "Au3": {"Vzz_1e21_V_per_m2": -3.27, "asymmetry": 0.3, "Vzz_axis": "along c", "isotope": "197Au", "quadrupole_coupling_size_MHz": 43.2, "highest_NQR_line_MHz": 21.9}, "Au4": {"Vzz_1e21_V_per_m2": -5.97, "asymmetry": 0.16, "Vzz_axis": "at right angles to c", "isotope": "197Au", "quadrupole_coupling_size_MHz": 78.9, "highest_NQR_line_MHz": 39.6}, "Au5": {"Vzz_1e21_V_per_m2": -4.47, "asymmetry": 0.2, "Vzz_axis": "at right angles to c", "isotope": "197Au", "quadrupole_coupling_size_MHz": 59.1, "highest_NQR_line_MHz": 29.7}}}, "structure": {"cell": {"a": 4.114, "c": 16.389}, "sites": [["Mn", "1a", 0, 0, 0], ["Ag", "1b", 0, 0, 0.5], ["Ag", "2g", 0, 0, 0.2491], ["Au", "1c", 0.5, 0.5, 0], ["Au", "1d", 0.5, 0.5, 0.5], ["Au", "2h", 0.5, 0.5, 0.2483], ["Au", "4i", 0, 0.5, 0.1217], ["Au", "4i", 0, 0.5, 0.3743]], "relaxed_in": "r²SCAN", "starting_structure": "a calculated one from the Alexandria database"}, "ground_state": {"method": "r²SCAN", "program": "dft", "energy_above_hull_meV_per_atom": 7, "magnetic_order": "antiferromagnetic"}, "notes_on_the_results": {"notes": ["In 10²¹ V/m², Vzz comes out as −0.25 (asymmetry 0.48) at Mn and +0.14 (asymmetry 0.98) at Ag1. That isn't given as a value, since it changes much with the k-points.", "At Au1, a coarser mesh of k-points changes the gradient by 15%.", "At Au2, a coarser mesh of k-points changes the gradient by 14%.", "At Au3, a coarser mesh of k-points changes the gradient by 10%.", "At Au4, a coarser mesh of k-points changes the gradient by 18%.", "At Au5, a coarser mesh of k-points changes the gradient by 22%.", "By Löwdin's projections in the DFT code, Au1's d orbitals hold 9.74 electrons, and dxy + dx²−y² − (dxz + dyz)/2 − dz² is 0.00, with z along the axis of Vzz; Au4's d orbitals hold 9.76 electrons, and dxy + dx²−y² − (dxz + dyz)/2 − dz² is 0.00, with z along the axis of Vzz; Au5's d orbitals hold 9.79 electrons, and dxy + dx²−y² − (dxz + dyz)/2 − dz² is +0.01, with z along the axis of Vzz. These counts move charge from anions to cations, so they compare only between sites with like neighbours, and to about 0.03 electron. A positive imbalance makes Vzz more positive, but uneven p orbitals, which aren't counted, often outweigh it.", "The gradient at Au1, Au2, Au3, Au4 and Au5 is less sure than the known error says. Those of linear gold(I) were 11 to 38% too small, and those of square-planar gold(III) up to 1.9 mm/s off, most of all where the measured one is near zero.", "At Ag2, a coarser mesh of k-points may change the gradient by up to a quarter, or by 0.04 × 10²¹ V/m² where it is small.", "The gradients are those of the magnetic state, whose order, uneven filling of the orbitals or slight distortion can give a site a gradient or an asymmetry that the structure's symmetry forbids. Where it makes a site's atoms differ, the largest is given. Vzz runs from −5.97 to −5.68 at Au4 and from −4.47 to −4.22 at Au5. An NQR line leaves out the hyperfine field of that order, which would split it.", "Where the asymmetry is near 1, Vzz's sign and axis say little.", "The remaining notes are on the crystal's structure and ground state.", "In its magnetic order, a distortion strains the crystal by up to 0.2%, which is averaged out in the structure that is given."]}, "run_times": {"this_property": ["r²SCAN single point with electric field gradients, 3 runs (32 atoms, 210 k-points, spin-polarised): 4.7 to 7.3 min each on 16 vCPUs (Intel Xeon), summing to 19 min.", "r²SCAN search for the lowest filling of the orbitals with electric field gradients (32 atoms, 210 k-points, spin-polarised): 4.6 min on 16 vCPUs (Intel Xeon).", "r²SCAN single point with electric field gradients on a coarser k-mesh as a check (32 atoms, 96 k-points, spin-polarised): 2.6 min on 16 vCPUs (Intel Xeon).", "r²SCAN single point (32 atoms, 288 k-points, spin-polarised): 3.7 min on 16 vCPUs (AMD EPYC).", "Together these used 8.0 vCPU-hours."]}}